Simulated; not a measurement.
{"formula": "SrMg3SnN4", "space_group": "I4_1/a", "property": "electric field gradients and quadrupole couplings", "method": {"name": "r²SCAN", "program": "dft", "known_error": "In our tests on 74 crystals, 83 quadrupole couplings of various elements lay typically 10% from the measured ones, and within 25% four times in five, though small ones can be far off."}, "notes": ["The gradients are for atoms at rest. Vzz is the tensor's principal value of largest size. A coupling is the size of eQVzz/h, for the isotope's tabulated quadrupole moment Q (Stone, IAEA, INDC(NDS)-0833, 2021). A site's number counts its element's sites in the structure's order.", "Spin–orbit coupling is left out, which can move the gradients at and beside Sn. In our tests it moved some heavy elements' by next to nothing, and Bi's in Bi₂Se₃ by over half.", "The remaining notes are on the crystal's structure and ground state.", "The gap in r²SCAN is typically 20 to 30% too narrow, by our tests."], "values": {"sites": {"Sr": {"Vzz_1e21_V_per_m2": 2.29, "asymmetry": 0.28, "isotope": "87Sr", "quadrupole_coupling_size_MHz": 16.9, "highest_NQR_line_MHz": 2.8}, "Mg1": {"Vzz_1e21_V_per_m2": 2.24, "asymmetry": 0.68, "isotope": "25Mg", "quadrupole_coupling_size_MHz": 10.8, "highest_NQR_line_MHz": 3.01}, "Mg2": {"Vzz_1e21_V_per_m2": 2.15, "asymmetry": 0.48, "isotope": "25Mg", "quadrupole_coupling_size_MHz": 10.3, "highest_NQR_line_MHz": 2.98}, "Mg3": {"Vzz_1e21_V_per_m2": 2.23, "asymmetry": 0.57, "isotope": "25Mg", "quadrupole_coupling_size_MHz": 10.7, "highest_NQR_line_MHz": 3.05}, "Sn": {"Vzz_1e21_V_per_m2": 9.52, "asymmetry": 0.57}, "N1": {"Vzz_1e21_V_per_m2": 4.78, "asymmetry": 0.34, "Vzz_axis": "at 84° to its shortest bond (to Mg)", "isotope": "14N", "quadrupole_coupling_size_MHz": 2.36, "highest_NQR_line_MHz": 1.97}, "N2": {"Vzz_1e21_V_per_m2": 4.77, "asymmetry": 0.21, "Vzz_axis": "towards a neighbouring Sn", "isotope": "14N", "quadrupole_coupling_size_MHz": 2.36, "highest_NQR_line_MHz": 1.89}, "N3": {"Vzz_1e21_V_per_m2": 3.03, "asymmetry": 0.11, "Vzz_axis": "at right angles to c", "isotope": "14N", "quadrupole_coupling_size_MHz": 1.5, "highest_NQR_line_MHz": 1.17}, "N4": {"Vzz_1e21_V_per_m2": 4.58, "asymmetry": 0.17, "Vzz_axis": "at right angles to c (along its bonds to Mg and Sn)", "isotope": "14N", "quadrupole_coupling_size_MHz": 2.26, "highest_NQR_line_MHz": 1.8}}}, "structure": {"origin_choice": 2, "cell": {"a": 12.107, "c": 13.835}, "sites": [["Sr", "16f", 0.245, 0.0002, 0.3125], ["Mg", "16f", 0.0209, 0.4069, 0.8137], ["Mg", "16f", 0.0238, 0.4076, 0.5609], ["Mg", "16f", 0.0241, 0.4117, 0.0642], ["Sn", "16f", 0.024, 0.4119, 0.3113], ["N", "16f", 0.0723, 0.0829, 0.4352], ["N", "16f", 0.0749, 0.0795, 0.1883], ["N", "16f", 0.0761, 0.0789, 0.6867], ["N", "16f", 0.0746, 0.0813, 0.9399]], "relaxed_in": "r²SCAN", "starting_structure": "a guess, made by putting other elements into another crystal's structure, and relaxing or resizing it with learned potentials"}, "ground_state": {"method": "r²SCAN", "program": "dft", "energy_above_hull_meV_per_atom": 0, "magnetic_order": "none"}, "notes_on_the_results": {"notes": ["By Löwdin's projections, N1's p orbital along the axis of Vzz holds 1.38 electrons, and the two across it 1.66 each on average; N2's p orbital along the axis of Vzz holds 1.38 electrons, and the two across it 1.66 each on average; N4's p orbital along the axis of Vzz holds 1.40 electrons, and the two across it 1.65 each on average. These counts move charge from anions to cations, so they compare only between sites with like neighbours, and to about 0.03 electron. In our tests such counts followed large changes of a gradient, but not always those of about 10%."]}, "run_times": {"this_property": ["r²SCAN single point with electric field gradients (72 atoms, 45 k-points): 24 s on 16 vCPUs (Intel Xeon).", "r²SCAN single point (72 atoms, 45 k-points): 45 s on 16 vCPUs (Intel Xeon).", "Together these used 18 vCPU-minutes."]}}